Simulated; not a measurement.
{"formula": "Au6InSn", "space_group": "I4/mmm", "property": "plasma frequency and Fermi velocity", "method": {"name": "r²SCAN", "program": "The DFT code and BoltzTraP2 26.3.1", "known_error": "In our tests on 28 metals, its plasma frequencies missed the measured ones by 13% in the median and were mostly too high, most of all in the magnets Fe and FeSn, at 1.7 and 2.6 times the measured."}, "notes": ["BoltzTraP2 interpolated the bands from 330 irreducible k-points. The sums over the Fermi surface are at 300 K, without spin–orbit coupling. The plasma frequency is Drude's, unscreened. All electrons are taken to have one mean free path λ, which isn't calculated. Correlations that make electrons heavier are left out."], "values": {"plasma_frequency_eV": 6.92, "rms_fermi_velocity_1e5_m_per_s": 10.4, "resistivity_times_mean_free_path_1e-16_ohm_m2": 11.2, "lowest_plasma_frequency_eV": 6.69, "highest_plasma_frequency_eV": 7.03, "resistivity_times_mean_free_path_along_best_axis_1e-16_ohm_m2": 11.0, "resistivity_times_mean_free_path_along_worst_axis_1e-16_ohm_m2": 11.7}, "structure": {"cell": {"a": 5.219, "c": 11.281}, "sites": [["Au", "4e", 0, 0, 0.2478], ["Au", "8g", 0, 0.5, 0.1267], ["In", "2a", 0, 0, 0], ["Sn", "2b", 0, 0, 0.5]], "relaxed_in": "r²SCAN", "starting_structure": "a calculated one from the Alexandria database"}, "ground_state": {"method": "r²SCAN", "program": "dft", "energy_above_hull_meV_per_atom": 37, "magnetic_order": "none"}, "notes_on_the_results": {"notes": ["The plasma frequency is 7.03 eV in the ab plane and 6.69 along c, with a root mean square of 6.92. On their own k-mesh, these sums have 0.33 states per eV and atom at the Fermi level.", "The resistivity times λ is 11.0 × 10⁻¹⁶ Ω m² in the ab plane and 11.7 along c, with a harmonic mean of 11.2."]}, "run_times": {"this_property": ["r²SCAN single point with band energies, 2 runs (8 atoms, 288 k-points): 17 s (bands at 60 k-points) and 23 s (bands at 153 k-points) on 4 vCPUs (AMD EPYC).", "r²SCAN single point with band energies, 3 runs (8 atoms, 288 k-points): from 13 s (bands at 330 k-points) to 19 s (bands at 320 k-points) on 16 vCPUs (AMD EPYC), summing to 48 s.", "BoltzTraP2, band interpolation and Boltzmann transport, 3 runs (8 atoms, 4 bands): from 17 s (330 irreducible k-points) to 18 s (153 irreducible k-points) on 4 vCPUs (Intel Xeon), summing to 53 s.", "Together these used 19 vCPU-minutes."]}}